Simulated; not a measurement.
{"formula": "MnCl2·2H2O", "space_group": "C2/m", "property": "lattice thermal conductivity", "of": {"temperature_K": 300}, "method": {"name": "the phonons' Boltzmann equation by relaxation times, with three-phonon and isotope scattering but none by spins, and wave-like tunnelling between branches, on forces from r²SCAN+U+rVV10", "program": "The DFT code and phono3py 4.13, with our own scripts for the force constants", "known_error": "In our tests near 300 K, some in PBEsol, crystals that were too anharmonic for this method or had imaginary modes came out at 0.3 to 4 times the measured value."}, "notes": ["The forces are those of the antiferromagnetic state that was calculated, at 0 K. Heat that the spins carry is left out, and so is their scattering of phonons. That scattering would lower the lattice's part, above all where the spins are disordered. In our test at 300 K, MnF₂, MnO and MnTe, and NiO and Fe₂O₃ with a U, came out at 0.7 to 1.4 times their measured conductivities, but Cr₂O₃ at 3.4 times.", "Hydrogen's zero-point motion is large, and its effect on the force constants is left out.", "The remaining notes are on the crystal's structure and ground state.", "In our tests on oxides of divalent Mn or Ni, the gap in r²SCAN with a U was mostly too narrow, by up to 1.8 eV.", "r²SCAN+U+rVV10 can choose the wrong magnetic order, or give one to a crystal that really has none."], "caution": "Some of these results are doubtful; see the notes after them.", "values": {"conductivity_W_per_m_K": null}, "structure": {"cell": {"a": 7.232, "b": 8.659, "c": 3.666, "beta": 97.5}, "sites": [["Mn", "2a", 0, 0, 0], ["O", "4g", 0, 0.2457, 0], ["H", "8j", 0.0825, 0.3126, 0.1608], ["Cl", "4i", 0.2478, 0, 0.5517]], "relaxed_in": "r²SCAN+U+rVV10 (U = 1.7 eV on Mn)", "starting_structure": "a measured one from the Crystallography Open Database"}, "ground_state": {"method": "r²SCAN+U+rVV10", "program": "dft", "energy_above_hull_meV_per_atom": 0, "magnetic_order": "antiferromagnetic"}, "notes_on_the_results": {"notes": ["The conductivity isn't settled, since the fitted force constants give imaginary phonons, among them one of 20i cm⁻¹ at Γ, with 49% of its kinetic energy on O and 49% on Cl, so the crystal may be unstable at 0 K in this method, though the error from the fit or the k-points can be as large in a soft mode.", "With the imaginary modes simply left out, phono3py gives 1.5 W/(m K) at 300 K, as a mean over directions, with principal values from 1.3 to 1.8. That is by relaxation times and tunnelling, and without four-phonon scattering. It may be far off, and counts as no value. In our test in DFT, five real crystals with modes of up to 110i cm⁻¹ came out at 0.3 to 1.9 times their measured conductivities.", "Its harmonic spectrum, by frozen waves, leaves it unsettled whether any mode is imaginary. The lowest came out at 19i cm⁻¹ at Γ."]}, "run_times": {"this_property": ["Drawing of randomly displaced supercells: 2 s on 4 vCPUs (AMD EPYC).", "r²SCAN+U+rVV10 single point, 82 runs (spin-polarised): from 8 s (54 atoms, 6 k-points) to 33 s (90 atoms, 6 k-points) on 16 vCPUs (AMD EPYC), summing to 23 min.", "PBEsol+U single point (18 atoms, 45 k-points, spin-polarised): 9 s on 4 vCPUs (AMD EPYC).", "PBEsol+U relaxation, 3 runs (18 atoms, spin-polarised): from 6 s (45 k-points, 2 steps) to 15 s (45 k-points, 10 steps) on 16 vCPUs (AMD EPYC), summing to 33 s.", "PBEsol+U single point with band energies, 2 runs (18 atoms, 175 k-points, spin-polarised): 15 s (bands at 29 k-points) and 20 s (bands at 106 k-points) on 16 vCPUs (AMD EPYC).", "PBEsol+U DFPT permittivity and Born charges with their ground state (18 atoms, 45 k-points, 96-point k-mesh for the field's response in a reduced basis, 192-point k-mesh for the sum of the electric susceptibility, spin-polarised): 2.0 min on 16 vCPUs (AMD EPYC).", "phono3py, harmonic phonons, after a fit of force constants to given forces (9 atoms, 910 q-points): 46 s on 16 vCPUs (Intel Xeon).", "phono3py, phonon Boltzmann transport by relaxation times with three-phonon scattering, after a fit of force constants to given forces (9 atoms, 910 q-points): 2.4 min on 16 vCPUs (Intel Xeon).", "Together these used 7.9 vCPU-hours."]}}